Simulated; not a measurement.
{"formula": "InNbO4", "space_group": "Pnc2", "property": "phonon spectrum", "method": {"name": "harmonic phonons by finite displacements in r²SCAN", "program": "The DFT code for the forces and phonopy 4.13 for the interpolation, with our own scripts for the force constants and sums", "known_error": "In our tests of r²SCAN on insulators without moments, the highest optical frequency at Γ, without any longitudinal shift, was typically 1.3% from the measured one (91 crystals) and the entropy at 298 K 1.2% (62), with nine in ten within about 6 and 4%, but one soft polar mode was 30% too low."}, "notes": ["The force constants are from frozen waves at 10 distinct wavevectors, on a superlattice that is at least 11 Å across.", "The LO–TO splitting is from Born charges and ε∞ found by perturbation theory with r²SCAN.", "The sums over the modes are given whether or not the crystal survives to each temperature, and leave out anharmonicity and thermal expansion.", "An instability between the calculated wavevectors could be missed, as could a weak one to a uniform strain.", "The Debye temperature is that of a Debye spectrum with the same mean frequency, and can lie far from the usual one, which rests on the sound waves.", "The dispersion's lines are in the reciprocal axes of the conventional cell, and run from Γ up to the wave that doubles the primitive cell. A point with * is interpolated, which is least sure for the lowest branches, and can make a real mode imaginary. At ζ = 0 the longitudinal modes have their shift for that direction.", "Wavevectors q are in the reciprocal axes of the conventional cell.", "The remaining notes are on the crystal's structure and ground state.", "In a wide-gap oxide of Ti, V, Nb, Ta, Mo or W, the gap in r²SCAN is typically 0 to 15% below the measured edge of absorption, by our tests."], "caution": "The crystal's structure or ground state is in some doubt; see the notes after the results.", "values": {"has_imaginary_modes": false, "highest_frequency_cm-1": 837, "optical_frequencies_at_gamma_cm-1": [128, 134, 144, 165, 176, 188, 191, 211, 228, 230, 245, 260, 302, 303, 304, 305, 365, 386, 395, 411, 423, 429, 456, 466, 510, 549, 555, 594, 626, 628, 700, 731, 837], "frequencies_at_zone_boundary_cm-1": {"q = (0, 0, 1/2)": [73, 73, 109, 109, 145, 145, 175, 175, 183, 183, 218, 218, 252, 252, 274, 274, 298, 298, 360, 360, 385, 385, 426, 426, 444, 444, 534, 534, 536, 536, 657, 657, 661, 661, 817, 817], "q = (0, 1/2, 1/2)": [79, 79, 126, 126, 157, 157, 188, 188, 198, 198, 228, 228, 229, 229, 264, 264, 294, 294, 347, 347, 406, 406, 421, 421, 450, 450, 479, 479, 568, 568, 617, 617, 684, 684, 822, 822], "q = (1/2, 0, 0)": [90, 92, 99, 107, 132, 150, 164, 179, 195, 196, 199, 231, 252, 253, 268, 273, 291, 306, 335, 340, 383, 398, 410, 432, 443, 450, 489, 529, 567, 574, 623, 634, 658, 736, 790, 835], "q = (1/2, 1/2, 0)": [92, 92, 99, 99, 146, 146, 161, 161, 210, 210, 222, 222, 249, 249, 275, 275, 300, 300, 318, 318, 411, 411, 418, 418, 448, 448, 515, 515, 552, 552, 615, 615, 710, 710, 809, 809], "q = (1/2, 1/2, 1/2)": [103, 103, 120, 120, 127, 127, 146, 146, 215, 215, 232, 232, 245, 245, 264, 264, 322, 322, 331, 331, 397, 397, 443, 443, 454, 454, 481, 481, 564, 564, 619, 619, 683, 683, 813, 813], "q = (0, 1/2, 0)": [109, 109, 114, 114, 164, 164, 175, 175, 186, 186, 219, 219, 239, 239, 261, 261, 298, 298, 324, 324, 382, 382, 432, 432, 444, 444, 510, 510, 578, 578, 597, 597, 719, 719, 823, 823], "q = (1/2, 0, 1/2)": [112, 112, 120, 120, 158, 158, 169, 169, 203, 203, 209, 209, 242, 242, 264, 264, 306, 306, 339, 339, 387, 387, 434, 434, 479, 479, 493, 493, 582, 582, 593, 593, 719, 719, 809, 809]}, "dispersion_cm-1": {"(ζ, 0, 0)": {"ζ = 0": [0, 0, 0, 128, 134, 144, 165, 185, 188, 192, 211, 228, 230, 245, 283, 303, 304, 305, 330, 365, 388, 411, 413, 423, 429, 456, 466, 510, 555, 594, 626, 628, 674, 731, 790, 837], "ζ = 1/4*": [48, 60, 99, 131, 138, 148, 152, 170, 186, 192, 192, 233, 248, 253, 280, 282, 304, 309, 323, 355, 383, 404, 411, 425, 442, 453, 491, 517, 537, 603, 610, 647, 660, 732, 791, 836], "ζ = 1/2": [90, 92, 99, 107, 132, 150, 164, 179, 195, 196, 199, 231, 252, 253, 268, 273, 291, 306, 335, 340, 383, 398, 410, 432, 443, 450, 489, 529, 567, 574, 623, 634, 658, 736, 790, 835]}, "(0, ζ, 0)": {"ζ = 0": [0, 0, 0, 128, 134, 156, 176, 186, 188, 191, 218, 230, 245, 260, 265, 302, 303, 304, 306, 365, 386, 395, 411, 423, 429, 456, 478, 549, 555, 594, 606, 626, 700, 731, 810, 837], "ζ = 1/4*": [60, 62, 106, 131, 133, 166, 166, 178, 183, 193, 219, 219, 244, 260, 271, 278, 289, 305, 311, 349, 381, 396, 412, 427, 444, 448, 498, 521, 571, 579, 603, 620, 708, 727, 819, 831], "ζ = 1/2": [109, 109, 114, 114, 164, 164, 175, 175, 186, 186, 219, 219, 239, 239, 261, 261, 298, 298, 324, 324, 382, 382, 432, 432, 444, 444, 510, 510, 578, 578, 597, 597, 719, 719, 823, 823]}, "(0, 0, ζ)": {"ζ = 0": [0, 0, 0, 128, 134, 144, 165, 176, 188, 191, 211, 228, 230, 260, 263, 302, 304, 305, 341, 365, 386, 395, 411, 423, 429, 466, 510, 532, 549, 555, 626, 628, 689, 700, 790, 837], "ζ = 1/4*": [44, 44, 83, 120, 132, 149, 167, 177, 178, 203, 217, 217, 237, 259, 265, 292, 298, 303, 348, 366, 381, 408, 415, 416, 430, 459, 522, 532, 544, 547, 636, 637, 678, 689, 799, 832], "ζ = 1/2": [73, 73, 109, 109, 145, 145, 175, 175, 183, 183, 218, 218, 252, 252, 274, 274, 298, 298, 360, 360, 385, 385, 426, 426, 444, 444, 534, 534, 536, 536, 657, 657, 661, 661, 817, 817]}}, "density_of_states": {"bin_width_cm-1": 50, "percent_of_modes": [0, 4, 10, 11, 12, 9, 7, 5, 10, 5, 4, 5, 5, 3, 2, 1, 5]}, "mean_frequency_cm-1": 364, "mean_frequency_by_element_cm-1": {"In": 171, "Nb": 256, "O": 440}, "debye_temperature_of_the_mean_frequency_K": 699, "widest_gap_cm-1": 0, "zero_point_energy_meV_per_atom": 67.8, "vibrational_free_energy_meV_per_atom": {"50 K": 68, "100 K": 66, "200 K": 58, "298 K": 42, "600 K": -42, "1000 K": -209}, "vibrational_entropy_J_per_K_mol_atoms": {"50 K": 1.0, "100 K": 4.3, "200 K": 12.1, "298 K": 18.9, "600 K": 33.8, "1000 K": 45.9}, "isochoric_heat_capacity_J_per_K_mol_atoms": {"50 K": 2.5, "100 K": 7.6, "200 K": 15.0, "298 K": 18.9, "600 K": 23.0, "1000 K": 24.2}, "isochoric_specific_heat_at_298_K_J_per_g_K": 0.418, "mean_on_site_force_constant_N_per_m": {"In": 254, "Nb": 517, "O": 216}, "rms_displacement_along_one_axis_at_298_K_Å": {"In": 0.066, "Nb": 0.06, "O": 0.079}, "rms_displacement_along_one_axis_at_0_K_Å": {"In": 0.033, "Nb": 0.032, "O": 0.055}, "rms_displacement_by_axis_at_298_K_Å": {"In": {"a": 0.062, "b": 0.067, "c": 0.068}, "Nb": {"a": 0.058, "b": 0.059, "c": 0.063}, "O": {"a": 0.077, "b": 0.08, "c": 0.08}}}, "measured": ["Measured on InNbO4 (P2/c): highest zone-centre phonon 817 cm⁻¹ (powder, Raman spectroscopy)."], "structure": {"cell": {"a": 5.2, "b": 4.831, "c": 5.808}, "sites": [["In", "2a", 0, 0, 0], ["Nb", "2b", 0.5, 0, 0.3729], ["O", "4c", 0.1947, 0.2097, 0.2873], ["O", "4c", 0.3434, 0.7424, 0.5695]], "relaxed_in": "r²SCAN", "starting_structure": "a guess, made by putting other elements into a known structure and scaling its cell"}, "ground_state": {"method": "r²SCAN", "program": "dft", "energy_above_hull_meV_per_atom": 24, "magnetic_order": "none"}, "notes_on_the_results": {"notes": ["The optical frequencies at Γ are without the shift of the longitudinal modes, which takes none above the highest.", "The zone's boundary is listed only where a wave doubles the cell. The softest mode there has 52% of its kinetic energy on In, 34% on Nb and 14% on O. In moves furthest.", "The spectrum has no gap wider than 6 cm⁻¹.", "The remaining notes are on the crystal's structure and ground state.", "The crystal lies 24 meV per atom above another structure of this formula, a measured one (COD 1524100) in space group P2/c."]}, "run_times": {"this_property": ["r²SCAN single point, 86 runs: from 11 s (12 atoms, 64 k-points) to 36 s (24 atoms, 32 k-points) on 4 vCPUs (AMD EPYC), summing to 35 min.", "r²SCAN single point, 36 runs (48 atoms, 16 k-points): 13 to 27 s each on 16 vCPUs (AMD EPYC), summing to 11 min.", "r²SCAN DFPT permittivity and Born charges with their ground state (12 atoms, 72 k-points, further k-points of its own for the field's response): 10 s on 16 vCPUs (AMD EPYC).", "phonopy, phonon spectrum and thermal properties from given force constants (12 atoms): 4 s on 4 vCPUs (AMD EPYC).", "phonopy, phonon density of states from given force constants (12 atoms): 2 s on 4 vCPUs (AMD EPYC).", "phonopy, phonon dispersion from given force constants (12 atoms): 2 s on 4 vCPUs (AMD EPYC).", "Together these used 5.3 vCPU-hours."]}}